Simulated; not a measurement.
{"formula": "Ru2HfAl", "space_group": "P4/mmm", "property": "Bader charges", "method": {"name": "r²SCAN, with Bader's analysis of the density", "program": "our DFT code", "known_error": "In our tests on over 100 crystals, our DFT code's and VASP's mean charges of an element differed by 0.01 e in the median, and by about 0.3 e at most, in perchlorates, where our DFT code's match a calculation with all the electrons."}, "notes": ["A Bader charge is not an oxidation state: in a salt it's usually smaller, and in an alloy it also counts how the atoms share the space.", "Our own script averages the atoms' charges, and gives any maximum of the density on a bond between two like atoms of a non-metal or metalloid to those atoms.", "Electrons between the atoms, as in an electride, count as an atom's unless the density has a maximum there.", "The values leave out spin–orbit coupling."], "values": {"mean_charges_e": {"Ru": -1.7, "Hf": 1.59, "Al": 1.8}, "mean_basin_volumes_Å3": {"Ru": 21.0, "Hf": 12.2, "Al": 6.3}}, "structure": {"cell": {"a": 3.14, "c": 6.133}, "sites": [["Ru", "2g", 0, 0, 0.2648], ["Hf", "1c", 0.5, 0.5, 0], ["Al", "1d", 0.5, 0.5, 0.5]], "relaxed_in": "r²SCAN", "starting_structure": "a calculated one from the Open Quantum Materials Database"}, "ground_state": {"method": "r²SCAN", "program": "our DFT code", "energy_above_hull_meV_per_atom": 13, "magnetic_order": "none"}, "run_times": {"this_property": ["Our DFT code, r²SCAN single point with Bader charges (4 atoms, 3,388 k-points): 22 s on 4 vCPUs (Intel Xeon)."]}}